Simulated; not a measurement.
{"about": "The threshold displacement energy is the least kinetic energy that one atom of a crystal has to be given for a defect to be left behind. It decides which ions and electrons damage the crystal in plasma etching, ion implantation and electron microscopy, and it depends strongly on the direction of the kick.", "case": "Ge, bonded to 4 Ge, in Ge (diamond structure), kicked in one direction (random direction 5, along [−1 −0.32 −0.49], 54° from pointing at a bonded neighbour)", "series": ["Displacing Ge, bonded to 4 Ge, in Ge (diamond structure), as the kick's direction (indexed in cubic axes) changes", "Displacing an atom A, bonded to 4 A, in crystals A of the diamond structure, with the kick's direction fixed (random direction 5, along [−1 −0.32 −0.49], 54° from pointing at a bonded neighbour), as the crystal changes"], "method": "Born–Oppenheimer molecular dynamics in r²SCAN, in VASP (plane waves to 300 eV, the PAW files Ge, one mean-value k-point, no spin, and Gaussian smearing of 0.1 eV), in a cell of 144 atoms at the lattice constants of r²SCAN. One atom of the relaxed crystal is given the kick, and our own velocity Verlet integrator moves the atoms on VASP's forces. Friction on the half of the atoms that lie farthest from the kick stands in for the rest of the crystal. A trajectory ends once every atom is back on a site of its own element, though not necessarily its first one, or once the damage has stopped changing. What is left is then relaxed, and counts as damage if an atom is still out of place and the cell lies over 0.5 eV above the perfect one. The kick is raised in strides of 20%, or more while no atom gets far, and the first stride that leaves damage is halved. Where an atom first went over 1.8 bonds and came back, at under two thirds of the threshold, the kicks 9.5% on either side are tried too. In this direction the damage was watched three times as long as in others, since that of one kick had healed, or seemed to change, after the usual time.", "limits": "The nuclei are classical and start at rest, with no thermal or zero-point motion, which would blur the threshold. The electrons stay in their lowest state without spin, so excited states and doping play no part. The cell as a whole is neutral, though a vacancy and an interstitial in it can take opposite charges. Damage counts as lasting if it's still there at the end, however small the barrier to its healing, so much of it may not survive at room temperature. A stronger kick doesn't always leave more damage, and a narrow window of damage can be missed between the kicks that were tried, or below them.", "tests_of_the_method": "The cell's size, the friction and the rules for ending a trajectory were tested without DFT, on 180 thresholds in eight classical models of Si, diamond, SiC, GaN, CdTe, quartz and MgO, against longer runs in cells of about 4,000 atoms with no friction, and with the damage relaxed in both. Of the thresholds for any damage, 60% were the same and 86% within 20%, but 8% differed by over a factor of 1.5, and those for a vacancy and an interstitial did about as well. In the same models a search in steps of 9.5% found a lower window of damage in a tenth of the cases, a median 30% lower. The PAW files' errors at short range are from two free atoms' energy in r²SCAN, in VASP at 400 eV, less that with all electrons, in PySCF. Of 24 relaxed vacancy–interstitial pairs that were drawn at random (in Al2O3, AlN, GaAs, Ge, MgO, Si3N4, SiC, SiGe, SiO2), and run for 0.5 ps at about 250 K, 24 lasted. ", "lab_check": "In tetrahedral semiconductors this method passed its check against measurements. It sets r²SCAN's least threshold for a vacancy and an interstitial, over 10 to 16 directions, against one study's least threshold for each atom, as measured by irradiation with electrons: Si in Si, 10.4 against 12.9 eV (−19%, Loferski and Rappaport, Phys. Rev. 111, 432 (1958)); Ge in Ge, 9.52 against 14.5 eV (−34%, Loferski and Rappaport, Phys. Rev. 111, 432 (1958)); C in diamond, 31.1 against 35 eV (−11%, Phys. Rev. B 14, 3690 (1976)); C in SiC (3C), 18 against 21 eV (−14%, Limoge, C. R. Physique 9, 370 (2008)); As in GaAs, 10.4 against 10 eV (+4%, Barry et al., IEEE Trans. Nucl. Sci. 37, 1726 (1990)); P in InP, 10.4 against 8 eV (+30%, Massarani and Bourgoin, Phys. Rev. B 34, 2470 (1986)); Ga in GaN, 23.7 against 19 eV (+25%, IEEE Trans. Nucl. Sci. (2002)). The median error is 19%, against a pass mark of 25%. Of the 13 pairs whose measured values differ by a factor of 1.5 or more, 11 are in the right order, against a mark of 80%, and the error in their log ratios is 32% of those ratios' size, against a mark of 50%. Our rule for an empty site was changed after InP's first results had been seen. That is 7 of the 14 atoms that were planned, and the rest were left out for their cost and their little use in chips. Indium in InP wasn't among them, as its two measurements disagree (3 to 4 eV, and 6.7), but our 10.4 eV is at least 55% over both, and with 6.7 the pairs' order would just miss its mark. Our damage may be among any element and has to last only a picosecond or less, whereas a measurement is put down to one element, and sees only defects that last far longer.", "crystal_in_r²SCAN": {"name": "Ge (diamond structure)", "axes_in_which_directions_are_indexed_Å": {"a": [5.679, 0.0, 0.0], "b": [0.0, 5.679, 0.0], "c": [0.0, 0.0, 5.679]}, "volume_per_atom_Å³": 22.89, "masses_Da": {"Ge": 72.63}, "shortest_distance_between_the_supercell's_images_Å": 16.6, "the_struck_atom's_bonds_Å": {"Ge": [2.46, 2.46, 2.46, 2.46]}, "the_struck_atom's_Bader_charge": 0.0, "mean_Bader_charges": {"Ge": 0.0}}, "direction": {"name": "random direction 5, along [−1 −0.32 −0.49], 54° from pointing at a bonded neighbour", "unit_vector": [-0.863, -0.278, -0.423], "atoms_near_its_line": [{"element": "Ge", "ahead_Å": 1.02, "aside_Å": 2.24}, {"element": "Ge", "ahead_Å": 1.43, "aside_Å": 2.0}, {"element": "Ge", "ahead_Å": 3.24, "aside_Å": 2.37}, {"element": "Ge", "ahead_Å": 3.65, "aside_Å": 1.67}, {"element": "Ge", "ahead_Å": 4.67, "aside_Å": 0.61}]}, "threshold_displacement_energy_in_r²SCAN": {"for_any_lasting_damage": {"eV": 16.4, "between_eV": [15.7, 17.2]}, "for_a_vacancy_and_an_interstitial": {"eV": 16.4, "between_eV": [15.7, 17.2]}, "about": "Each is the middle of the two kicks that it lies between. The second needs an empty site: one that is left over when as many sites as possible are each given an atom of their own, within 0.8 of their shortest bond, or 0.65 for an atom of another element that has a nearer site. The second is usually sought up to three times the first, or 153 eV. The first also counts switched bonds and swapped atoms, if they cost over 0.5 eV. Either counts damage among any of the crystal's elements, and not only the struck one."}, "kicks_tried_in_r²SCAN": [{"kick_eV": 6.91, "outcome": "no damage: the crystal healed", "farthest_move_of_the_struck_atom_Å": 2.29, "most_kinetic_energy_of_another_atom_eV": 1.7, "fs": 319, "steps": 59, "drift_in_energy_as_percent_of_the_kick": -0.2}, {"kick_eV": 8.29, "outcome": "no damage: the crystal healed", "farthest_move_of_the_struck_atom_Å": 2.67, "most_kinetic_energy_of_another_atom_eV": 2.1, "fs": 529, "steps": 94, "drift_in_energy_as_percent_of_the_kick": -0.1}, {"kick_eV": 9.95, "outcome": "no damage: the crystal healed", "farthest_move_of_the_struck_atom_Å": 3.09, "most_kinetic_energy_of_another_atom_eV": 2.3, "fs": 560, "steps": 104, "drift_in_energy_as_percent_of_the_kick": -0.3}, {"kick_eV": 11.9, "outcome": "no damage: the crystal healed", "farthest_move_of_the_struck_atom_Å": 3.5, "most_kinetic_energy_of_another_atom_eV": 2.4, "fs": 658, "steps": 126, "drift_in_energy_as_percent_of_the_kick": -0.3}, {"kick_eV": 14.3, "outcome": "no damage: the crystal healed, after 3 Ge atoms had changed places", "farthest_move_of_the_struck_atom_Å": 5.19, "most_kinetic_energy_of_another_atom_eV": 1.5, "fs": 1398, "steps": 210, "drift_in_energy_as_percent_of_the_kick": -0.7}, {"kick_eV": 15.7, "outcome": "no damage: the crystal healed, after 3 Ge atoms had changed places", "farthest_move_of_the_struck_atom_Å": 5.27, "most_kinetic_energy_of_another_atom_eV": 2.2, "fs": 1168, "steps": 182, "drift_in_energy_as_percent_of_the_kick": -0.8}, {"kick_eV": 17.2, "outcome": "damage (empty sites: 1 Ge; atoms between sites or sharing one: 1 Ge)", "farthest_move_of_the_struck_atom_Å": 5.39, "most_kinetic_energy_of_another_atom_eV": 3.0, "stored_energy_eV": 6.23, "fs": 1291, "steps": 199, "drift_in_energy_as_percent_of_the_kick": -0.3}], "course_of_the_weakest_damaging_kick_in_r²SCAN": {"kick_eV": 17.2, "columns": ["fs", "the struck atom's distance from its site, Å", "its kinetic energy, eV", "the cell's potential energy, eV"], "rows": [[6.33, 0.42, 16.34, 0.86], [8.04, 0.54, 15.91, 1.28], [11.52, 0.76, 14.93, 2.22], [18.85, 1.21, 13.14, 3.74], [26.61, 1.65, 12.0, 4.49], [39.0, 2.31, 9.65, 6.6], [60.77, 3.15, 2.96, 10.54], [90.38, 3.64, 1.77, 10.17], [135.28, 4.3, 0.83, 13.67], [199.77, 5.17, 1.1, 13.27], [298.8, 4.89, 0.8, 11.19], [443.94, 4.61, 0.31, 10.9], [668.88, 4.41, 0.48, 10.19], [998.88, 4.56, 0.23, 8.46]], "highest_potential_energy": {"eV": 14.16, "as_percent_of_the_kick": 82, "fs": 164.9, "the_struck_atom's_distance_from_its_site_Å": 4.73}, "most_kinetic_energy_of_another_atom": {"element": "Ge", "eV": 2.97, "fs": 73.2}, "closest_approaches_Å": {"Ge–Ge": 1.97}, "error_of_the_PAW_files_for_two_free_atoms_that_close_as_percent_of_the_kick": {"Ge–Ge": 0.1}}, "what_it_leaves_in_r²SCAN": {"kick_eV": 17.2, "the_struck_atom_ends": "on another site of its own element, 4.6 Å from its start", "empty_sites": [{"element": "Ge", "from_the_struck_atom's_site_Å": 0.0}], "atoms_out_of_place": 1, "those_atoms": [{"atom": "another Ge (number 19)", "moved_Å": 2.76, "nearest_site": "Ge", "from_that_site_Å": 2.39, "from_the_nearest_empty_site_or_its_periodic_image_Å": 7.3, "neighbours_Å": [["Ge", 2.59], ["Ge", 2.6], ["Ge", 2.63], ["Ge", 2.63], ["Ge", 2.9], ["Ge", 2.9], ["Ge", 2.93], ["Ge", 2.94]]}], "atoms_that_took_a_like_atom's_site": 1, "stored_energy_eV": 6.23, "stored_as_percent_of_the_kick": 36}, "energies_by_method": {"about": "Single points in VASP, without spin, on the r²SCAN structures from the kick of 17.2 eV, each less the perfect cell's energy in the same method. They show how far the methods agree on the energies behind the threshold, and aren't thresholds themselves.", "potential_energy_of_its_highest_frame": {"r²SCAN": {"eV": 14.16}, "PBEsol": {"eV": 11.64, "percent_over_r²SCAN": -17.8}, "RPBE": {"eV": 12.12, "percent_over_r²SCAN": -14.4}, "HSE06": {"eV": 14.38, "percent_over_r²SCAN": 1.6}, "with_other_settings": {"r²SCAN on four k-points": {"eV": 14.09, "percent_over_r²SCAN": -0.5}}, "the_methods_agree_on_its_sign": true}, "energy_stored_in_the_relaxed_damage": {"r²SCAN": {"eV": 6.23}, "PBEsol": {"eV": 4.66, "percent_over_r²SCAN": -25.1}, "RPBE": {"eV": 4.67, "percent_over_r²SCAN": -25.0}, "HSE06": {"eV": 6.43, "percent_over_r²SCAN": 3.2}, "with_other_settings": {"r²SCAN on four k-points": {"eV": 6.28, "percent_over_r²SCAN": 0.9}}, "the_methods_agree_on_its_sign": true}, "spin": "In r²SCAN, a start from parallel moments on the atoms around the damage finds no lower state with spin."}, "projectiles_from_r²SCAN's_threshold_for_any_damage": {"about": "The least energy with which each could hand a free atom of this element 16.4 eV, in one head-on collision. These aren't a real ion's thresholds: it loses energy on its way in and pushes on several atoms at once, but in a compound can hand on more by way of another element's atom.", "ions_eV": {"H": 304.0, "He": 82.8, "B": 36.4, "F": 24.9, "Ar": 17.9, "As": 16.4, "Xe": 17.9}, "electron_keV": 392.0}, "structures": {"about": "Lengths are in Å, positions are Cartesian, and atoms are counted from 0.", "primitive_cell": {"symbols": ["Ge", "Ge"], "cell": [[0.0, 2.8393, 2.8393], [2.8393, 0.0, 2.8393], [2.8393, 2.8393, 0.0]], "positions": [[4.259, 4.259, 4.259], [5.6786, 5.6786, 5.6786]]}, "struck_atom_of_the_primitive_cell": 0, "supercell_in_primitive_vectors": [[-5, 2, 2], [-2, 5, -1], [-1, -2, -2]], "struck_atom_of_the_supercell": {"number": 0, "starts_at": [12.777, -18.455, -4.259]}, "supercell_after_the_kick_of_17.2_eV": {"symbols": ["Ge", "Ge", "Ge", "Ge", "Ge", "Ge", "Ge", "Ge", "Ge", "Ge", "Ge", "Ge", "Ge", "Ge", "Ge", "Ge", "Ge", "Ge", "Ge", "Ge", "Ge", "Ge", "Ge", "Ge", "Ge", "Ge", "Ge", "Ge", "Ge", "Ge", "Ge", "Ge", "Ge", "Ge", "Ge", "Ge", "Ge", "Ge", "Ge", "Ge", "Ge", "Ge", "Ge", "Ge", "Ge", "Ge", "Ge", "Ge", "Ge", "Ge", "Ge", "Ge", "Ge", "Ge", "Ge", "Ge", "Ge", "Ge", "Ge", "Ge", "Ge", "Ge", "Ge", "Ge", "Ge", "Ge", "Ge", "Ge", "Ge", "Ge", "Ge", "Ge", "Ge", "Ge", "Ge", "Ge", "Ge", "Ge", "Ge", "Ge", "Ge", "Ge", "Ge", "Ge", "Ge", "Ge", "Ge", "Ge", "Ge", "Ge", "Ge", "Ge", "Ge", "Ge", "Ge", "Ge", "Ge", "Ge", "Ge", "Ge", "Ge", "Ge", "Ge", "Ge", "Ge", "Ge", "Ge", "Ge", "Ge", "Ge", "Ge", "Ge", "Ge", "Ge", "Ge", "Ge", "Ge", "Ge", "Ge", "Ge", "Ge", "Ge", "Ge", "Ge", "Ge", "Ge", "Ge", "Ge", "Ge", "Ge", "Ge", "Ge", "Ge", "Ge", "Ge", "Ge", "Ge", "Ge", "Ge", "Ge", "Ge", "Ge", "Ge", "Ge"], "cell": [[11.3572, -8.5179, -8.5179], [11.3572, -8.5179, 8.5179], [-11.3572, -8.5179, -8.5179]], "positions": [[8.68, -19.87, -5.67], [13.83, -17.23, -3.03], [18.42, -15.65, -1.45], [19.96, -14.3, -0.09], [7.07, -12.75, -9.96], [8.5, -11.35, -8.53], [9.93, -12.77, -7.1], [11.36, -11.36, -5.67], [10.11, -15.68, -4.32], [11.38, -14.19, -2.82], [12.79, -12.79, -4.27], [14.2, -11.36, -2.87], [12.81, -15.63, -1.44], [14.19, -14.2, 0.0], [15.6, -12.8, -1.45], [17.06, -11.36, -0.08], [18.52, -9.92, -1.42], [19.95, -8.52, 0.04], [18.58, -12.86, 1.35], [17.11, -11.34, 2.86], [21.46, -9.86, 1.49], [23.11, -8.71, 3.05], [4.13, -9.91, -10.03], [5.62, -8.55, -8.57], [7.06, -9.95, -7.13], [8.5, -8.54, -5.7], [9.96, -7.14, -7.08], [11.37, -5.67, -5.7], [7.13, -12.79, -4.26], [8.5, -11.35, -2.81], [9.92, -9.95, -4.26], [11.34, -8.51, -2.86], [12.78, -7.08, -4.26], [14.2, -5.65, -2.84], [9.93, -12.78, -1.42], [11.34, -11.35, -0.01], [12.76, -9.95, -1.46], [14.13, -8.45, -0.08], [15.64, -7.08, -1.45], [17.05, -5.67, 0.0], [12.75, -12.8, 1.4], [14.14, -11.36, 2.84], [15.55, -9.87, 1.34], [17.06, -8.44, 2.84], [18.52, -7.07, 1.4], [19.94, -5.71, 2.87], [18.6, -9.84, 4.35], [20.05, -8.43, 5.76], [1.43, -9.94, -7.11], [2.84, -8.54, -5.68], [4.24, -7.13, -7.12], [5.7, -5.76, -5.68], [4.28, -9.95, -4.26], [5.69, -8.52, -2.84], [7.16, -7.11, -4.23], [8.59, -5.65, -2.85], [10.11, -4.19, -4.18], [11.76, -2.64, -3.03], [7.07, -9.94, -1.39], [8.5, -8.52, 0.01], [9.94, -7.1, -1.41], [11.35, -5.67, 0.0], [12.75, -4.24, -1.43], [14.2, -2.86, -0.01], [7.07, -12.76, 1.43], [8.5, -11.35, 2.84], [9.93, -9.94, 1.42], [11.35, -8.51, 2.83], [12.76, -7.08, 1.42], [14.2, -5.67, 2.83], [15.63, -4.26, 1.42], [17.05, -2.86, 2.84], [12.76, -9.92, 4.28], [14.2, -8.51, 5.68], [15.6, -7.07, 4.28], [17.06, -5.67, 5.68], [18.48, -7.09, 7.11], [19.87, -5.66, 8.54], [-1.42, -7.1, -7.09], [-0.01, -5.68, -5.67], [1.4, -7.13, -4.27], [2.76, -5.76, -2.76], [4.19, -4.34, -4.19], [5.7, -2.84, -2.76], [1.43, -9.94, -1.41], [2.84, -8.52, 0.02], [4.28, -7.13, -1.4], [5.69, -5.68, 0.01], [7.15, -4.28, -1.4], [8.59, -2.82, -0.03], [10.1, -1.48, -1.49], [11.37, 0.02, 0.0], [4.13, -9.98, 1.51], [5.61, -8.53, 2.85], [7.07, -7.12, 1.44], [8.51, -5.69, 2.84], [9.93, -4.26, 1.42], [11.36, -2.83, 2.83], [7.06, -9.94, 4.25], [8.5, -8.54, 5.66], [9.93, -7.1, 4.26], [11.37, -5.69, 5.66], [12.78, -4.25, 4.25], [14.2, -2.84, 5.68], [12.78, -7.1, 7.1], [14.2, -5.68, 8.52], [15.62, -4.26, 7.11], [16.98, -2.83, 8.57], [-1.43, -4.25, -4.26], [-0.01, -2.84, -2.84], [-1.42, -7.08, -1.43], [-0.01, -5.68, 0.01], [1.4, -4.25, -1.4], [2.85, -2.85, 0.01], [4.25, -1.4, -1.4], [5.71, 0.0, 0.0], [1.39, -7.12, 1.43], [2.85, -5.7, 2.82], [4.27, -4.26, 1.42], [5.7, -2.84, 2.82], [7.14, -1.42, 1.4], [8.51, 0.02, 2.84], [4.13, -7.2, 4.3], [5.62, -5.73, 5.64], [7.07, -4.29, 4.26], [8.51, -2.86, 5.66], [9.92, -1.42, 4.25], [11.34, -0.02, 5.69], [9.96, -4.25, 7.07], [11.37, -2.86, 8.53], [12.81, -4.25, 9.95], [13.84, -2.66, 11.53], [-1.43, -1.42, -1.42], [0.02, -0.02, -0.01], [1.43, -1.43, 1.43], [2.85, 0.01, 2.84], [4.26, 1.42, 1.41], [5.62, 2.89, 2.85], [4.29, -1.42, 4.25], [5.7, 0.0, 5.68], [7.07, 1.45, 4.25], [8.5, 2.85, 5.68], [4.14, 4.36, 4.21], [5.61, 5.69, 5.66]]}}, "run_times": ["r²SCAN relaxation of the crystal's own cell in VASP (2 atoms): 81 s on 16 vCPUs (AMD EPYC).", "r²SCAN relaxation in VASP (144 atoms): 297 s on 32 vCPUs (AMD EPYC).", "a leg of a r²SCAN trajectory in VASP, 14 runs (144 atoms): 370 to 3,673 s each on 32 vCPUs (AMD EPYC, Intel Xeon).", "r²SCAN relaxation after a trajectory, in VASP (144 atoms): 505 s on 32 vCPUs (AMD EPYC).", "single points in VASP (r²SCAN, PBEsol, RPBE), 3 runs (144 atoms): 89 to 186 s each on 32 vCPUs (AMD EPYC, Intel Xeon).", "single point in VASP (r²SCAN), 4 runs (144 atoms): 94 to 531 s each on 32 vCPUs (AMD EPYC, Intel Xeon).", "single points in VASP (r²SCAN, HSE06), 3 runs (144 atoms): 1,159 to 1,794 s each on 32 vCPUs (Intel Xeon).", "r²SCAN single point in VASP, with Bader's charges by critic2 (144 atoms): 117 s on 32 vCPUs (AMD EPYC)."]}